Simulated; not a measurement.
{"formula": "Ag7TaS6", "space_group": "Pc", "property": "vacancy", "of": {"defect": "Ag vacancy", "site": ["Ag", "2a", 0.4436, 0.1406, 0.9361], "charge": 0}, "method": {"name": "r²SCAN supercell, relaxed in a fixed cell", "program": "dft", "known_error": "In 25 pure metals the vacancy's energy was 0.3 eV from the measured one on average and up to 1.1 eV off, and five vacancies other than O's in compounds with a gap were 0.2 to 1.1 eV too low; no alloy or metallic compound was checked, and of magnetic compounds only two oxides, whose O vacancies were 0.3 and 0.9 eV too high."}, "notes": ["It is in a supercell of 84 atoms that repeats every 10.6 Å.", "In the compound the chemical potential of Ag is at most its element's, and wherever it is lower, the vacancy costs less by as much.", "This functional tends to spread holes that may really be localised, with a distortion and a deep level, and no starting structure was made to localise a single one.", "Only the neutral defect was calculated, though in a crystal with a gap a charged one may cost less.", "An element's sites are numbered in the order in which the structure lists them.", "The values leave out spin–orbit coupling.", "The remaining notes are on the crystal's structure and ground state.", "r²SCAN puts Cu's and Ag's filled d levels too high, so such a compound's gap is typically 0.6 to 1.1 eV too narrow, and can close."], "caution": "Some of these results are doubtful; see the notes after them.", "structure": {"cell": {"a": 7.75, "b": 7.264, "c": 13.249, "beta": 126.58}, "sites": [["Ag", "2a", 0, 0.0147, 0], ["Ag", "2a", 0.0302, 0.4277, 0.9606], ["Ag", "2a", 0.2802, 0.4695, 0.7588], ["Ag", "2a", 0.4436, 0.1406, 0.9361], ["Ag", "2a", 0.6183, 0.2134, 0.7972], ["Ag", "2a", 0.8293, 0.344, 0.5662], ["Ag", "2a", 0.9599, 0.0347, 0.1987], ["Ta", "2a", 0.5727, 0.2479, 0.2615], ["S", "2a", 0.4624, 0.2341, 0.3892], ["S", "2a", 0.4212, 0.0115, 0.1198], ["S", "2a", 0.443, 0.4931, 0.6381], ["S", "2a", 0.8188, 0.273, 0.0325], ["S", "2a", 0.9391, 0.2471, 0.3629], ["S", "2a", 1.0669, 0.2691, 0.7964]], "relaxed_in": "r²SCAN", "starting_structure": "a measured one from the Crystallography Open Database"}, "values": {"formation_energy_with_its_atom_put_in_its_element_eV": 0.68, "the_same_with_no_atom_moved_eV": 1.06, "element_as": "fcc Ag (space group Fm-3m)", "change_of_net_moment_muB": null}, "ground_state": {"method": "r²SCAN", "program": "dft", "energy_above_hull_meV_per_atom": 8, "magnetic_order": "none"}, "notes_on_the_results": {"notes": ["Of the sites that DFT relaxed, the cheapest is Ag4.", "Relaxing moves the nearest atoms: 4 S by between 0.28 Å inwards and 0.15 Å outwards; 1 Ag by 1.65 Å inwards. That counts only the distance from the site, and the whole move is up to 2.14 Å. The distances that shorten by 0.4 Å or more, to under 3.6 Å, are 1 Ag–S from 4.29 to 2.57 Å, 1 Ag–S from 3.91 to 2.61 Å, 1 Ag–Ag from 4.80 to 3.04 Å, 1 Ag–S from 3.35 to 2.75 Å, 1 Ag–Ta from 4.03 to 3.51 Å, 1 Ag–S from 3.35 to 2.91 Å and 3 more, which may include new bonds. One further Ag atom moves by 0.7 Å.", "It has no moment in this cell, where both spins share an odd number of electrons equally, though a lone vacancy would have at least one unpaired. The crystal's gap in r²SCAN is 1.10 eV, and the vacancy leaves 1.0 holes in the valence band or near it. Electrons or holes crowd the band of so small a cell, and an estimate of that, 0.05 eV, has been taken off the energy.", "A learned potential (PET-OMat) gave DFT its first guesses. It also pushed the atoms around this vacancy to look for other minima, and the lowest that it reached in that way led DFT to the form that counts. Such a search can miss a still lower one. Also relaxed: Ag2, 0.01 eV higher (its largest move is Ag's 0.76 Å and its shortest new contact is Ag–S at 2.66 Å); Ag7 from a pushed guess, 0.01 eV higher (its largest move is Ag's 2.25 Å and its shortest new contact is Ag–S at 2.57 Å); Ag5, 0.02 eV higher (its largest move is Ag's 0.68 Å and its shortest new contact is Ag–S at 2.82 Å); Ag1, 0.03 eV higher; Ag7 from its first guess, 0.09 eV higher; Ag4 from its first guess, 0.12 eV higher; Ag3, 0.16 eV higher; Ag6, 0.18 eV higher.", "The remaining notes are on the crystal's structure and ground state.", "The crystal's relaxation moved far from the starting structure.", "Learned potentials relaxed some other structures of this formula and put them higher, and DFT didn't calculate them, so one may still be lower."]}, "run_times": {"this_property": ["The learned potential PET-OMat, relaxations of a supercell with a vacancy (83 atoms, 7 defect positions): 5.5 min on 16 vCPUs (AMD EPYC).", "r²SCAN relaxation in a fixed cell, 20 runs (4 k-points): from 57 s (83 atoms, 6 steps) to 2.7 min (83 atoms, 17 steps) on 16 vCPUs (AMD EPYC), summing to 32 min.", "r²SCAN single point, 54 runs: from 21 s (83 atoms, 4 k-points) to 82 s (83 atoms, 4 k-points, spin-polarised) on 16 vCPUs (AMD EPYC), summing to 52 min.", "r²SCAN single point (28 atoms, 12 k-points): 28 s on 4 vCPUs (AMD EPYC).", "Together these used 24 vCPU-hours.", "Its runs, timed or not, include those on the perfect crystal, but not any shared ones behind its element's energy."]}}